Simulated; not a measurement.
{"formula": "NiPt", "space_group": "P4/nmm", "property": "plasma frequency and Fermi velocity", "method": {"name": "r²SCAN", "program": "The DFT code and BoltzTraP2 26.3.1", "known_error": "In our tests on 28 metals, its plasma frequencies missed the measured ones by 13% in the median and were mostly too high, most of all in the magnets Fe and FeSn, at 1.7 and 2.6 times the measured."}, "notes": ["BoltzTraP2 interpolated the bands from 845 irreducible k-points. The sums over the Fermi surface are at 300 K, without spin–orbit coupling. The plasma frequency is Drude's, unscreened. All electrons are taken to have one mean free path λ, which isn't calculated. Correlations that make electrons heavier are left out.", "These are the figures of the magnetic order that is given, and can change much with that order.", "The remaining notes are on the crystal's structure and ground state.", "r²SCAN can give a metal moments that are too large, or that the real one lacks, and can choose the wrong order."], "caution": "The crystal's structure or ground state is in some doubt; see the notes after the results.", "structure": {"origin_choice": 2, "cell": {"a": 2.715, "c": 7.082}, "sites": [["Ni", "2c", 0.25, 0.25, 0.1043], ["Pt", "2c", 0.25, 0.25, 0.6476]], "relaxed_in": "r²SCAN", "starting_structure": "a calculated one from the Alexandria database"}, "values": {"plasma_frequency_eV": 6.66, "rms_fermi_velocity_1e5_m_per_s": 5.41, "resistivity_times_mean_free_path_1e-16_ohm_m2": 7.02, "lowest_plasma_frequency_eV": 5.76, "highest_plasma_frequency_eV": 7.07, "resistivity_times_mean_free_path_along_best_axis_1e-16_ohm_m2": 6.47, "resistivity_times_mean_free_path_along_worst_axis_1e-16_ohm_m2": 8.47, "spin_polarisation_of_current_percent": 25}, "ground_state": {"method": "r²SCAN", "program": "dft", "energy_above_hull_meV_per_atom": 70, "magnetic_order": "ferromagnetic"}, "notes_on_the_results": {"notes": ["The plasma frequency is 7.07 eV in the ab plane and 5.76 along c, with a root mean square of 6.66.", "The resistivity times λ is 6.47 × 10⁻¹⁶ Ω m² in the ab plane and 8.47 along c, with a harmonic mean of 7.02.", "The mean plasma frequency is 5.27 eV for the majority spin and 4.07 eV for the minority spin, which add in squares. In these sums the two spins have 0.19 and 0.57 states per eV and atom, with root-mean-square velocities of 8.49 and 3.82 × 10⁵ m/s. With one relaxation time, the current's spin polarisation is 25%, in favour of the majority spin.", "The remaining notes are on the crystal's structure and ground state.", "The crystal lies 70 meV per atom above another structure of this formula, one from the Materials Project in space group P4/mmm."]}, "run_times": {"this_property": ["r²SCAN single point with band energies, 5 runs (4 atoms, 4,056 k-points, spin-polarised): from 13 s (bands at 140 k-points) to 15 s (bands at 320 k-points) on 16 vCPUs (AMD EPYC), summing to 70 s.", "BoltzTraP2, band interpolation and Boltzmann transport, 3 runs (4 atoms, 18 bands): from 31 s (845 irreducible k-points) to 34 s (140 irreducible k-points) on 4 vCPUs (AMD EPYC), summing to 97 s.", "Together these used 25 vCPU-minutes."]}}